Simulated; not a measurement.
{"material": "amorphous Bi₄₁La₃₀W₁₉Te₁₀ oxide", "nominal_atomic_percent": {"Bi": 14.46, "La": 10.58, "O": 64.73, "Te": 3.53, "W": 6.7}, "how_its_cells_were_made": "The learned potential PET-MAD-S 1.6 cooled 6 melts of about 101 atoms (starting temperature 3700 to 4400 K) at 81 to 96 K/ps, with its pressure corrected to DFT's, to 45% of their starting temperature, and then to 300 K in a few ps. VASP, in r²SCAN+rVV10 without spin, then relaxed each glass's atoms and volume at 0 K. Springs kept the hot anions from pairing. So fast a quench leaves more disorder than a real glass has, and the composition may really crystallise or unmix.", "cell": "Number 2 of 6. One cell's values scatter about the glass's.", "atoms_in_the_cell": {"Bi": 14, "La": 10, "O": 65, "Te": 4, "W": 7}, "structure": {"method": "A learned potential's quench, last relaxed in r²SCAN+rVV10 by our DFT code.", "cubic_cell_side_angstrom": 11.828, "positions_angstrom": {"Bi": [[4.94, 3.04, 4.68], [0.42, 11.38, 9.79], [1.85, 9.34, 0.31], [7.53, 8.63, 3.67], [4.69, 5.75, 7.15], [9.28, 2.24, 10.88], [6.27, 3.38, 1.1], [6.98, 8.85, 0.29], [0.08, 4.59, 10.33], [10.83, 7.75, 9.59], [8.78, 4.74, 8.2], [6.97, 11.15, 9.4], [4.6, 11.37, 6.12], [2.62, 2.36, 7.91]], "La": [[8.09, 1.72, 5.49], [1.67, 4.81, 5.09], [10.51, 10.46, 2.66], [1.38, 0.91, 4.25], [4.28, 8.95, 9.23], [4.16, 0.49, 11.42], [4.54, 6.7, 2.26], [2.68, 3.62, 1.72], [9.73, 6.32, 0.89], [10.38, 7.48, 5.63]], "O": [[6.85, 8.89, 9.04], [10.95, 0.89, 11.08], [0.52, 8.12, 6.94], [1.75, 0.8, 10.79], [4.91, 7.55, 11.2], [9.46, 4.23, 2.27], [4.36, 1.97, 9.15], [8.69, 6.54, 4.12], [5.54, 10.42, 10.79], [5.47, 8.88, 1.76], [2.14, 1.15, 1.62], [7.02, 3.62, 10.27], [7.41, 4.06, 5.11], [9.5, 9.12, 4.31], [5.52, 11.68, 1.62], [11.73, 5.45, 2.14], [0.65, 2.95, 0.34], [0.44, 1.07, 8.27], [9.66, 3.34, 6.73], [2.96, 2.8, 4.05], [0.63, 3.2, 3.25], [0.41, 10.85, 0.47], [6.35, 1.14, 10.44], [10.95, 4.94, 4.83], [5.74, 3.88, 7.9], [6.8, 8.33, 6.35], [4.46, 2.68, 0.35], [3.29, 4.08, 6.72], [7.45, 1.74, 8.09], [2.92, 0.88, 6.47], [8.7, 6.31, 6.86], [10.7, 5.72, 8.77], [6.81, 6.34, 8.55], [3.42, 11.48, 3.76], [5.99, 5.47, 0.53], [4.99, 4.13, 2.65], [3.25, 5.56, 0.17], [2.81, 6.75, 6.03], [3.33, 10.52, 1.15], [0.5, 2.74, 6.3], [8.11, 1.03, 1.16], [5.9, 10.61, 3.82], [10.06, 2.36, 4.2], [9.35, 8.51, 7.89], [8.4, 0.01, 3.83], [0.34, 10.85, 3.99], [7.84, 7.47, 1.75], [10.09, 0.72, 6.66], [6.51, 1.79, 3.25], [2.37, 9.99, 10.23], [7.9, 10.24, 1.87], [10.42, 2.76, 9.04], [0.59, 7.13, 4.31], [3.6, 8.79, 3.38], [5.96, 6.38, 4.15], [10.05, 4.17, 11.27], [11.8, 6.47, 11.21], [11.18, 8.11, 1.94], [2.54, 5.63, 3.07], [3.15, 9.28, 7.22], [11.27, 0.99, 2.0], [5.74, 1.28, 5.83], [3.84, 6.49, 8.92], [5.32, 11.07, 8.16], [9.18, 7.56, 10.77]], "Te": [[0.89, 7.01, 2.46], [2.04, 8.49, 5.91], [7.41, 5.26, 3.67], [4.73, 5.7, 10.81]], "W": [[10.75, 3.8, 3.47], [4.38, 10.3, 2.77], [7.21, 0.22, 2.44], [10.95, 2.1, 7.32], [6.18, 2.55, 9.07], [7.63, 7.8, 7.79], [0.6, 1.16, 0.66]]}}, "density": {"method": "The volume that VASP's r²SCAN+rVV10 gave after the learned potential's quench.", "known_error": "It was 4% from the measured density (root mean square) in 45 oxide glasses and dense films.", "g_per_cm3": 7.18}, "thermal_conductivity": {"method": "Calculated by the harmonic theory of Allen and Feldman, in r²SCAN+rVV10 without spin, by our plane-wave PAW DFT code. That relaxed the cell's atoms again at its volume, to 0.003 eV/Å, and found its force constants by perturbation theory, at 500 eV and Γ. They were interpolated to 4×4×4 wavevectors, with the long-ranged forces of the Born charges. A mode's diffusivity sums its couplings to the others by the heat flux, and we gave that sum's delta function a Gaussian's standard deviation of 0.84 meV, which is four spacings of the lower half of the modes. The modes have Bose–Einstein statistics, and the structure is frozen at every temperature. Anharmonicity, the long free paths of sound waves, any electrons' heat and a film's interfaces are left out.", "known_error": "It usually reads low, and it failed its check on films. For about 55 bulk oxide glasses at room temperature, it gave a median 0.8 of the measured value, and 0.65 to 1.1 for eight in ten. About a quarter of those were measured as diffusivities, which we multiplied by our own heat capacities. For 19 oxide and nitride films the median was 0.8 too, but that range was 0.5 to 1.6, and it predicted the changes between one laboratory's films no better than assuming none. In–Zn and In–Ga–Zn oxides read 0.45 to 0.75, and no oxide of Hf or Zr could be checked. Other temperatures are nearly unchecked, and the cold values can be much lower still, as Si₃N₄'s was at 100 K.", "at_300_k_w_per_m_k": 0.483, "along_x_y_and_z_at_300_k_w_per_m_k": [0.468, 0.504, 0.476], "by_temperature_w_per_m_k": {"100 K": 0.279, "150 K": 0.358, "200 K": 0.415, "250 K": 0.455, "300 K": 0.483, "400 K": 0.518, "500 K": 0.537, "600 K": 0.549}}, "dielectric_response": {"method": "Perturbation theory in r²SCAN+rVV10 by our DFT code, on a shifted 2×2×2 mesh, with the ions' part from the harmonic modes at Γ. One soft mode can dominate that part in a cell.", "known_error": "These weren't themselves checked against measurements. In 356 oxide cells both constants were a median 2% above those of a method in VASP, whose static constant erred by about 25% against measured oxides. That one was 1.6 to 1.8 times too high for five of nine films with much La or Zr, and only 0.4 to 0.6 of the four highest measured constants, those of Nb₂O₅, SrTa₂O₆, LaLuO₃ and a bismuth borate.", "electronic_dielectric_constant": 4.49, "static_dielectric_constant": 24.8, "mean_born_charges_e": {"Bi": 3.88, "La": 4.33, "O": -2.35, "Te": 3.76, "W": 5.73}}, "run_times": ["r²SCAN+rVV10 relaxation, perturbation theory with a field and Allen–Feldman sums in our DFT code (100 atoms): 934 s on 16 vCPUs (AMD EPYC)."]}